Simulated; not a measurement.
{"formula": "CaAl2TiO6", "space_group": "C2/c", "property": "Seebeck coefficient against doping and temperature", "of": {"carriers": "holes"}, "method": {"name": "Boltzmann equation at a constant relaxation time, on HSE06's bands with spin–orbit coupling, as our own script fitted them to its levels and r²SCAN's", "program": "The DFT code and BoltzTraP2 26.3.1", "known_error": "In our only tests with gaps over 1 eV in r²SCAN, on three oxides and TiCoSb, whose gaps reach 2.2 eV, it fell short of all 14 measured coefficients, typically by a third."}, "notes": ["BoltzTraP2 interpolated the bands from 68 k-points that symmetry leaves distinct, and misses further points near the edges by about 2 meV.", "Each mass is that of one parabolic band with as many holes and the same conductivity or Seebeck coefficient.", "The values without an axis are for grains of all orientations side by side. In so low a symmetry the axes are the conductivity's principal ones, which are found anew at each doping and temperature.", "While one sign of carrier conducts, the coefficient depends on how the relaxation time changes with energy, and not on its length. The second set of values has scattering in proportion to the density of states, which in doped crystals missed measurements by more, nearly always falling short, and sometimes had the wrong sign.", "Doping only moves the Fermi level in the static crystal's bands, which is crude at 10²¹ per cm³. Phonon drag and polarons are left out, and whether the crystal can be so doped or so heated isn't calculated.", "The remaining notes are on the crystal's structure and ground state.", "In a wide-gap oxide of Ti, V, Nb, Ta, Mo or W, the gap in r²SCAN is typically 0 to 15% below the measured edge of absorption, by our tests."], "caution": "Some of these results are doubtful; see the notes after them.", "structure": {"cell": {"a": 8.692, "b": 10.685, "c": 5.974, "beta": 115.89}, "sites": [["Ca", "4e", 0, 0.1068, 0.25], ["Al", "8f", 0.1294, 0.4266, 0.1718], ["Ti", "4e", 0, 0.8047, 0.25], ["O", "8f", 0.099, 0.267, 0.0576], ["O", "8f", 0.1193, 0.45, 0.4632], ["O", "8f", 0.1326, 0.0817, 0.6887]], "relaxed_in": "r²SCAN", "starting_structure": "a calculated one from the Alexandria database"}, "values": {"net_doping_per_cm3": [1e+18, 1e+19, 1e+20, 1e+21], "seebeck_coefficient_microvolt_per_K": {"300 K": [745, 547, 349, 154], "600 K": [810, 612, 413, 216], "900 K": [850, 651, 453, 256]}, "seebeck_coefficient_with_scattering_by_density_of_states_microvolt_per_K": {"300 K": [691, 493, 296, 115], "600 K": [801, 603, 406, 217], "900 K": [857, 659, 461, 267]}, "seebeck_coefficient_by_axis_microvolt_per_K": {"best conducting": {"300 K": [746, 548, 350, 156], "600 K": [809, 610, 412, 215], "900 K": [841, 643, 445, 247]}, "second": {"300 K": [741, 543, 345, 149], "600 K": [806, 607, 409, 212], "900 K": [852, 653, 455, 259]}, "third": {"300 K": [747, 549, 352, 160], "600 K": [823, 625, 427, 232], "900 K": [875, 677, 479, 284]}}, "conductivity_over_relaxation_time_1e18_per_ohm_m_s": {"300 K": [0.0032, 0.031, 0.31, 2.5], "600 K": [0.0017, 0.017, 0.17, 1.6], "900 K": [0.0013, 0.013, 0.13, 1.3]}, "conductivity_over_relaxation_time_by_axis_1e18_per_ohm_m_s": {"best conducting": {"300 K": [0.0053, 0.053, 0.52, 4.3], "600 K": [0.0029, 0.029, 0.29, 2.6], "900 K": [0.0022, 0.022, 0.22, 2.1]}, "second": {"300 K": [0.003, 0.029, 0.29, 2.3], "600 K": [0.0016, 0.016, 0.15, 1.4], "900 K": [0.0012, 0.012, 0.12, 1.1]}, "third": {"300 K": [0.0012, 0.012, 0.12, 1.0], "600 K": [0.00073, 0.0073, 0.072, 0.67], "900 K": [0.00061, 0.0061, 0.061, 0.59]}}, "fermi_level_below_the_valence_band_top_eV": {"300 K": [-0.17, -0.11, -0.05, 0.01], "600 K": [-0.4, -0.29, -0.17, -0.04], "900 K": [-0.64, -0.47, -0.29, -0.1]}, "conductivity_mass_in_electron_masses": {"300 K": [8.9, 9.0, 9.1, 11], "600 K": [16, 16, 16, 18], "900 K": [21, 21, 21, 22]}, "seebeck_mass_in_electron_masses": {"300 K": [7.0, 7.0, 7.0, 6.4], "600 K": [5.8, 5.8, 5.8, 5.5], "900 K": [5.3, 5.3, 5.2, 5.1]}, "highest_power_factor_over_relaxation_time_1e10_W_per_m_K2_s": {"300 K": 6.4, "600 K": 7.3, "900 K": 8.3}, "doping_at_that_power_factor_per_cm3": {"300 K": 7e+20, "600 K": 1e+21, "900 K": 1e+21}, "seebeck_coefficient_at_that_power_factor_microvolt_per_K": {"300 K": 190, "600 K": 216, "900 K": 256}, "gap_of_these_bands_eV": 5.61}, "ground_state": {"method": "r²SCAN", "program": "dft", "energy_above_hull_meV_per_atom": 93, "magnetic_order": "none"}, "notes_on_the_results": {"notes": ["The holes are so heavy that they may hop rather than move in bands, which the calculation assumes.", "The bands are r²SCAN's, corrected by a fit to HSE06's own levels at 38 k-points. Near the edges the fit misses a point that is left out of it by about 2 meV, on average.", "The bands have a gap of 5.61 eV, against a gap of 4.30 eV in r²SCAN with spin–orbit coupling.", "Within 0.3 eV of their top, the valence bands have maxima at a point near k = (0.62, 0.02, −0.35) (2 valleys). Here k is in the reciprocal axes of the conventional cell. Valleys with a barrier of under 15 meV between them count as one.", "The highest power factor is sought among the dopings of 10¹⁷ to 10²¹ per cm³ that give the coefficient the carriers' own sign, and leave the Fermi level within 0.5 eV of the gap. At 600 and 900 K it is still rising at one of those limits."]}, "run_times": {"this_property": ["r²SCAN+SOC single point with band energies, 3 runs (20 atoms, 36 k-points): from 11 s (bands at 8 k-points) to 49 s (bands at 54 k-points) on 16 vCPUs (Intel Xeon), summing to 93 s.", "Gaussian-process model of a hybrid's correction to the bands, 3 runs: 1 to 2 s each on 4 vCPUs (Intel Xeon), summing to 4 s.", "HSE06+SOC single point with band energies, 2 runs (20 atoms, 18 k-points, light settings): 53 s (bands at 12 k-points) and 4.0 min (bands at 18 k-points) on 16 vCPUs.", "BoltzTraP2, band interpolation and Boltzmann transport (20 atoms, 16 bands, 68 irreducible k-points): 5 s on 4 vCPUs (Intel Xeon).", "BoltzTraP2, band interpolation and search for valleys (20 atoms, 16 bands, 68 irreducible k-points): 2 s on 4 vCPUs (Intel Xeon).", "Together these used 1.7 vCPU-hours."]}}